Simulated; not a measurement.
{"formula": "Ir4GeSi3", "space_group": "Pm", "property": "plasma frequency and Fermi velocity", "method": {"name": "r²SCAN", "program": "The DFT code and BoltzTraP2 26.3.1", "known_error": "In our tests on 28 metals, its plasma frequencies missed the measured ones by 13% in the median and were mostly too high, most of all in the magnets Fe and FeSn, at 1.7 and 2.6 times the measured."}, "notes": ["BoltzTraP2 interpolated the bands from 1281 irreducible k-points. The sums over the Fermi surface are at 300 K, without spin–orbit coupling. The plasma frequency is Drude's, unscreened. All electrons are taken to have one mean free path λ, which isn't calculated. Correlations that make electrons heavier are left out."], "structure": {"cell": {"a": 5.542, "b": 3.358, "c": 6.247, "beta": 89.9}, "sites": [["Ir", "1a", 0, 0, 0], ["Ir", "1a", 0.4963, 0, 0.0842], ["Ir", "1b", 0.0036, 0.5, 0.6007], ["Ir", "1b", 0.4947, 0.5, 0.5063], ["Ge", "1a", 0.8142, 0, 0.3663], ["Si", "1a", 0.3173, 0, 0.7292], ["Si", "1b", 0.1852, 0.5, 0.2271], ["Si", "1b", 0.6801, 0.5, 0.8635]], "relaxed_in": "r²SCAN", "starting_structure": "a calculated one from the Open Quantum Materials Database"}, "values": {"plasma_frequency_eV": 4.36, "rms_fermi_velocity_1e5_m_per_s": 4.8, "resistivity_times_mean_free_path_1e-16_ohm_m2": 13.6, "lowest_plasma_frequency_eV": 2.34, "highest_plasma_frequency_eV": 6.26, "resistivity_times_mean_free_path_along_best_axis_1e-16_ohm_m2": 7.66, "resistivity_times_mean_free_path_along_worst_axis_1e-16_ohm_m2": 33.9}, "ground_state": {"method": "r²SCAN", "program": "dft", "energy_above_hull_meV_per_atom": 20, "magnetic_order": "none"}, "notes_on_the_results": {"notes": ["The plasma frequency is 6.26 eV along b, 3.49 at 8° from the normal to the ab plane and 2.34 at 8° from a, with a root mean square of 4.36. On their own k-mesh, these sums have 0.46 states per eV and atom at the Fermi level.", "The resistivity times λ is 7.66 × 10⁻¹⁶ Ω m² along b, 16.5 at 9° from the normal to the ab plane and 33.9 at 9° from a, with a harmonic mean of 13.6."]}, "run_times": {"this_property": ["r²SCAN single point with band energies, 5 runs (8 atoms, 400 k-points): from 14 s (bands at 473 k-points) to 28 s (bands at 1,281 k-points) on 16 vCPUs (AMD EPYC), summing to 91 s.", "BoltzTraP2, band interpolation and Boltzmann transport, 3 runs (8 atoms, 5 bands): from 5 s (171 irreducible k-points) to 8 s (1,281 irreducible k-points) on 4 vCPUs (AMD EPYC), summing to 18 s.", "Together these used 25 vCPU-minutes."]}}